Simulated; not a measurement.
{"material": "amorphous Fe₅₈B₂₆Zr₁₁Mo₅", "nominal_atomic_percent": {"B": 26.0, "Fe": 58.0, "Mo": 5.0, "Zr": 11.0}, "how_its_cells_were_made": "The learned potential PET-OMat-S 1.0 cooled 4 melts of about 100 atoms (starting temperature 2900 to 3600 K) at 80 to 98 K/ps, with its pressure corrected to DFT's, to 45% of their starting temperature, and then to 300 K in a few ps. VASP, in r²SCAN at one k-point, with collinear spin from a ferromagnetic start, then relaxed each glass's atoms and volume at 0 K. So fast a quench leaves more disorder than a real glass has, and the composition may really crystallise or unmix.", "cell": "Number 1 of 3. One cell's values scatter about the glass's.", "atoms_in_the_cell": {"B": 26, "Fe": 58, "Mo": 5, "Zr": 11}, "structure": {"method": "A learned potential's quench, relaxed in r²SCAN by VASP.", "cubic_cell_side_angstrom": 10.486, "positions_angstrom": {"B": [[7.54, 1.66, 5.96], [1.99, 4.9, 9.73], [2.15, 8.01, 5.01], [1.61, 4.61, 4.87], [0.79, 3.69, 9.18], [7.08, 8.34, 1.09], [5.0, 5.52, 2.22], [4.81, 10.29, 6.63], [1.04, 8.09, 8.21], [0.56, 7.62, 2.11], [10.36, 10.36, 10.29], [3.5, 2.32, 10.39], [7.26, 0.24, 9.4], [7.34, 3.7, 10.39], [4.13, 5.71, 6.61], [5.35, 8.17, 0.62], [4.0, 7.81, 4.48], [3.97, 6.45, 3.27], [8.24, 5.05, 0.51], [9.8, 5.66, 7.49], [5.55, 9.0, 7.59], [1.28, 1.19, 7.36], [2.34, 10.13, 3.01], [7.49, 9.64, 5.19], [7.48, 6.92, 8.5], [1.89, 7.97, 0.97]], "Fe": [[6.76, 2.9, 4.33], [2.29, 7.06, 9.57], [0.78, 9.78, 1.74], [2.51, 7.96, 2.96], [8.4, 4.7, 3.77], [9.42, 7.5, 8.2], [7.72, 3.71, 6.32], [2.89, 6.15, 5.01], [2.58, 1.03, 1.38], [1.17, 9.67, 6.69], [2.8, 1.55, 3.83], [3.68, 4.49, 0.41], [2.87, 4.78, 2.91], [5.7, 6.9, 7.56], [8.37, 7.09, 10.41], [9.42, 9.56, 6.04], [9.65, 5.78, 1.85], [5.64, 8.77, 5.35], [4.43, 8.22, 9.39], [8.48, 2.76, 2.08], [9.85, 3.64, 7.67], [3.16, 1.04, 6.56], [5.3, 7.88, 2.64], [9.48, 3.34, 10.42], [0.08, 1.66, 9.06], [9.31, 2.71, 4.95], [1.69, 3.16, 0.51], [5.71, 4.46, 7.41], [1.19, 2.82, 5.99], [10.32, 5.47, 9.73], [9.59, 1.3, 6.8], [8.07, 4.95, 8.78], [8.02, 5.98, 6.57], [7.03, 0.03, 7.18], [6.61, 4.2, 2.07], [3.93, 5.53, 8.69], [3.51, 9.3, 1.02], [6.82, 8.71, 9.33], [0.9, 0.74, 4.92], [3.24, 9.84, 4.9], [4.55, 10.22, 2.99], [6.63, 1.17, 2.64], [9.1, 8.31, 2.12], [7.53, 8.26, 6.85], [5.86, 10.1, 0.84], [0.72, 6.2, 3.7], [10.1, 4.88, 5.49], [5.36, 3.28, 9.61], [7.02, 9.31, 3.13], [3.72, 6.83, 1.05], [0.58, 8.94, 4.02], [1.49, 5.82, 1.22], [6.89, 1.78, 0.39], [10.48, 1.46, 1.11], [7.35, 6.51, 2.18], [5.78, 0.69, 4.89], [9.14, 9.99, 8.58], [5.52, 2.08, 6.88]], "Mo": [[2.75, 2.84, 8.46], [8.42, 10.27, 0.75], [0.35, 7.3, 6.15], [0.03, 8.16, 10.32], [7.6, 2.28, 8.49]], "Zr": [[9.01, 0.44, 3.67], [1.98, 10.17, 9.36], [8.6, 7.43, 4.42], [5.82, 5.87, 4.75], [4.59, 2.58, 2.11], [3.31, 8.09, 7.07], [0.56, 3.36, 3.01], [3.8, 3.52, 5.41], [1.72, 5.25, 7.32], [4.87, 0.58, 9.06], [5.97, 5.93, 10.3]]}}, "density": {"method": "The volume that VASP's r²SCAN gave after the learned potential's quench.", "known_error": "Against 31 measured amorphous metals it was 3% high on average, and its root-mean-square error in a change was 9%.", "g_per_cm3": 7.2}}